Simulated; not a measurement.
{"formula": "VSi2", "space_group": "P6_422", "property": "relaxed structure and formation energy", "method": {"name": "r²SCAN", "program": "dft", "known_error": "On magnetic metals in our tests, it missed measured formation enthalpies by 0.08 eV per atom and volumes by 2% on average."}, "notes": ["A learned potential took the relaxation's first steps, and DFT finished it. No distortion of lower symmetry was looked for, except any that an order of spins or orbitals brings, so the crystal may be unstable against one.", "The hull is built from a list of measured and predicted phases of these elements, in the same method. Most of those were relaxed by a learned potential and then loosely by DFT, which in a few left the potential's cell as it was.", "In our tests the cohesive energies of 22 transition metals missed by 0.4 eV per atom on average, and a compound carries its elements' errors in proportion.", "The states at the Fermi level are averaged over about 0.1 eV.", "The formation energy is relative to bcc V and diamond Si."], "caution": "Some of these results are doubtful; see the notes after them.", "values": {"formation_energy_eV_per_atom": -0.465, "energy_above_hull_meV_per_atom": 0, "cohesive_energy_eV_per_atom": 5.13, "band_gap_eV": 0.0, "states_at_fermi_level_per_eV_per_atom": 0.52, "unenhanced_sommerfeld_coefficient_mJ_per_K2_per_mol_of_atoms": 1.23, "density_g_per_cm3": 4.75, "volume_Å3_per_atom": 12.49, "magnetic_order": "ferromagnetic", "kind_of_order_is_decided_in_this_method": false, "net_moment_μB_per_formula_unit": 0.19, "dimensions_of_bonding": 3, "is_polar": false, "nearest_neighbours_Å": {"Si–Si": 2.46, "V–Si": 2.49}, "neighbours": {"V": "10 Si (4 at 2.49, 4 at 2.60 and 2 at 2.65 Å) and 4 V at 3.09 Å", "Si": "5 Si (2 at 2.46, 1 at 2.55 and 2 at 2.65 Å) and 5 V (2 at 2.49, 2 at 2.60 and 1 at 2.65 Å)"}, "lowest_mixture_of_other_formulas": [{"formula": "V6Si5", "space_group": "Ibam", "share_of_atoms": 0.611, "formation_energy_eV_per_atom": -0.573, "structure_is_from": "the Materials Project"}, {"formula": "Si", "share_of_atoms": 0.389}], "energy_above_that_mixture_meV_per_atom": -115}, "measured": ["Measured at an unlisted temperature: a = 4.573 Å and c = 6.374 Å (Materials Research Society Symposia Proceedings 646 N4.3.1, 2001; COD 1532198). The relaxed volume is 2.6% smaller. In the measured cell, the relaxed fractional coordinates put every atom within 0.01 Å of its measured place.", "The measured enthalpy of formation is −0.388 ± 0.021 eV per atom, by high-temperature calorimetry, taken here to be of the form with space group P6_422 (Topor and Kleppa, Metallurgical Transactions A, 1986).", "The measured bulk modulus is 167.2 GPa (quoted by Hou et al., Zeitschrift für Naturforschung A, 2016).", "The measured isotropic shear modulus is 147.9 GPa (quoted by Hou et al., Zeitschrift für Naturforschung A, 2016).", "The measured isotropic Young's modulus is 342.6 GPa, from the elastic constants (quoted by Hou et al., Zeitschrift für Naturforschung A, 2016).", "The measured isotropic Poisson's ratio is 0.158, from the elastic constants (quoted by Hou et al., Zeitschrift für Naturforschung A, 2016).", "The measured longitudinal speed of sound is 8.76 km/s, by ultrasonic measurement (quoted by Hou et al., Zeitschrift für Naturforschung A, 2016).", "The measured transverse speed of sound is 5.54 km/s, by ultrasonic measurement (quoted by Hou et al., Zeitschrift für Naturforschung A, 2016).", "The measured melting point is 1950 K (quoted by Ghadami et al., Scientific Reports, 2020).", "The measured plasma energy is 2.75 eV, from optical constants (quoted by Blaber et al., arXiv:1001.4867, 2010).", "The measured work function is 4.63 eV, on a bulk sample (quoted by Drummond, 1999).", "The measured elastic constants are C₁₁ = 357.8 GPa, C₁₂ = 50.6 GPa, C₁₃ = 68.1 GPa, C₃₃ = 422.3 GPa and C₄₄ = 135.7 GPa (quoted by Hou et al., Zeitschrift für Naturforschung A, 2016).", "A measured enthalpy of formation is usually for about 298 K, and from the elements in their standard states. It includes zero-point motion and the heat that the compound and its elements take up from 0 K, which a calculated formation energy leaves out.", "Measured: Sommerfeld coefficient 2.02 mJ/(K²·mol of atoms) (low-temperature specific heat).", "Measured: band gap 0 eV (a metal, no gap).", "Measured: density 4.71 g/cm³ (C40, calculated from X-ray cell).", "Measured: density 4.7 g/cm³ (hexagonal).", "Measured: formation enthalpy -30 kcal/mol, or -0.434 eV/atom (298 K).", "Measured: formation enthalpy -112 kJ/mol (give or take 0.021, by high-temperature calorimetry).", "Measured: formation enthalpy -125.52 kJ/mol (298 K).", "Measured: volume 12.82 Å³/atom (diffraction)."], "structure": {"cell": {"a": 4.53, "c": 6.325}, "sites": [["V", "3c", 0.5, 0, 0], ["Si", "6i", 0.1626, 0.3252, 0]], "relaxed_in": "r²SCAN", "before_relaxation": {"source": "a measured one from the Crystallography Open Database", "space_group": "P6_422", "cell": {"a": 4.573, "c": 6.374}, "sites": [["V", "3c", 0.5, 0, 0], ["Si", "6i", 0.1626, 0.3252, 0]]}}, "notes_on_the_results": {"notes": ["Learned potentials relaxed some other structures of this formula and put them higher, and DFT didn't calculate them. The nearest is in space group I4/mmm, and is estimated to lie about 85 meV per atom higher.", "The relaxed crystal is itself among the listed phases, one from the Materials Project, and the Materials Project or the COD lists a sample in its space group.", "The magnetic order is undecided, since the lowest states are too close to rank with confidence. DFT often gives a metal weak moments that the real one lacks, so this one's may not be real."]}, "run_times": {"relaxation_and_ground_state": ["r²SCAN single point, 9 runs (9 atoms): from 5 s (567 k-points, light settings) to 50 s (968 k-points, spin-polarised) on 4 vCPUs (AMD EPYC), summing to 4.5 min.", "r²SCAN single point, 5 runs (spin-polarised, light settings): from 20 s (9 atoms, 567 k-points) to 60 s (18 atoms, 350 k-points) on 16 vCPUs, summing to 3.2 min.", "r²SCAN relaxation (9 atoms, 384 k-points, 4 steps): 19 s on 4 vCPUs (AMD EPYC).", "r²SCAN single point with band energies (9 atoms, 968 k-points, bands at 182 k-points, spin-polarised): 19 s on 16 vCPUs (AMD EPYC).", "Together these used 76 vCPU-minutes."]}}